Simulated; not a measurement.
{"formula": "Pt4In", "space_group": "I4/m", "property": "relaxed structure and formation energy", "method": {"name": "r²SCAN", "program": "our DFT code", "known_error": "On alloys and other crystals with few anions or none in our tests, it missed measured formation enthalpies by 0.05 eV per atom and volumes by 1.5% on average. Its competing phases and elements may have used any of our builds. Put on one zero, their energies agreed within 0.13 meV per atom in nine of ten, but about one magnetic run in fifty ended in another state."}, "notes": ["A learned potential took the relaxation's first steps, and DFT finished it. No distortion of lower symmetry was looked for, except any that an order of spins or orbitals brings, so the crystal may be unstable against one.", "The values with spin–orbit coupling rest on a further run, with no atom moved. All the others leave it out. In our tests on six compounds, our DFT code and VASP differed by 0.01 eV per atom on average in the coupling's effect on the formation energy.", "The hull is built from a list of measured and predicted phases of these elements, in the same method. Most of those were relaxed by a learned potential and then loosely by DFT, which in a few left the potential's cell as it was.", "In our tests the cohesive energies of 22 transition metals missed by 0.4 eV per atom on average, and a compound carries its elements' errors in proportion.", "The states at the Fermi level are averaged over about 0.1 eV.", "The formation energy is relative to fcc Pt and tetragonal In.", "Our list of phases has no other structure of this formula, so none was compared."], "caution": "Some of these results are doubtful; see the notes after them.", "values": {"formation_energy_eV_per_atom": -0.285, "energy_above_hull_meV_per_atom": 62, "cohesive_energy_eV_per_atom": 5.31, "band_gap_eV": 0.0, "states_at_fermi_level_per_eV_per_atom": 0.87, "unenhanced_sommerfeld_coefficient_mJ_per_K2_per_mol_of_atoms": 2.05, "density_g_per_cm3": 18.46, "volume_Å3_per_atom": 16.1, "magnetic_order": "none", "formation_energy_with_spin_orbit_eV_per_atom": -0.266, "band_gap_with_spin_orbit_eV": 0.0, "states_at_fermi_level_with_spin_orbit_per_eV_per_atom": 0.7, "dimensions_of_bonding": 3, "is_polar": false, "nearest_neighbours_Å": {"Pt–Pt": 2.77, "Pt–In": 2.82}, "neighbours": {"Pt": "9 Pt at 2.77 to 2.86 Å and 3 In (1 at 2.82 and 2 at 2.85 Å) [cuboctahedron]", "In": "12 Pt (4 at 2.82 and 8 at 2.85 Å) [cuboctahedron]"}, "lowest_mixture_of_other_formulas": [{"formula": "Pt3In", "space_group": "Pm-3m", "share_of_atoms": 0.8, "formation_energy_eV_per_atom": -0.433, "structure_is_from": "the Materials Project"}, {"formula": "Pt", "share_of_atoms": 0.2}], "energy_above_that_mixture_meV_per_atom": 62}, "structure": {"cell": {"a": 6.304, "c": 4.052}, "sites": [["Pt", "8h", 0.1966, 0.4015, 0], ["In", "2a", 0, 0, 0]], "relaxed_in": "r²SCAN", "before_relaxation": {"source": "a calculated one from the Alexandria database", "space_group": "I4/m", "cell": {"a": 6.353, "c": 4.093}, "sites": [["Pt", "8h", 0.1965, 0.4023, 0], ["In", "2a", 0, 0, 0]]}}, "notes_on_the_results": {"notes": ["No lower state came from starting with parallel or opposed spins.", "Spin–orbit coupling's change in the states at the Fermi level is so large that it may come from a sharp peak in the density of states, and is then unreliable."]}, "run_times": {"relaxation_and_ground_state": ["The learned potential PET-MAD, first guess at the structure, which DFT may not use (5 atoms): 12 s on 4 vCPUs (AMD EPYC).", "Our DFT code, r²SCAN single point, 10 runs: from 7 s (5 atoms, 384 k-points, light settings) to 17 s (5 atoms, 384 k-points, spin-polarised, light settings) on 4 vCPUs (AMD EPYC), summing to 1.8 min.", "Our DFT code, r²SCAN single point (10 atoms, 192 k-points, spin-polarised, light settings): 7 s on 16 vCPUs (AMD EPYC).", "Our DFT code, r²SCAN relaxation (5 atoms, 500 k-points, 6 steps): 14 s on 4 vCPUs (AMD EPYC).", "Our DFT code, r²SCAN single point with band energies (5 atoms, 640 k-points, bands at 366 k-points): 18 s on 4 vCPUs (AMD EPYC).", "Our DFT code, r²SCAN single point with density of states (5 atoms, 7×7×7 k-mesh, 14×14×14 k-mesh for the density of states): 11 s on 4 vCPUs (AMD EPYC).", "Our DFT code, r²SCAN+SOC single point with density of states (5 atoms, 7×7×7 k-mesh, 14×14×14 k-mesh for the density of states): 18 s on 16 vCPUs (AMD EPYC).", "Together these used 18 vCPU-minutes."]}}